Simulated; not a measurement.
{"formula": "CaAuIn4", "space_group": "Pmma", "property": "optical response and colour of a metal", "method": {"name": "r²SCAN", "program": "dft", "known_error": "In our tests on 21 metals, its reflectance near 633 nm missed the measured one by 4 percentage points in the median, but by 19 to 28 in copper, TiN and AuAl₂, and in an earlier test by 38 in VN."}, "notes": ["The spectrum is that of independent particles, without local fields or spin–orbit coupling. The free electrons' damping isn't calculated, but taken as 0.1 eV. The transitions between bands are smeared by 0.1 eV, and their lifetimes, which would smooth peaks and dips, are left out.", "A reflectance is a flat surface's at normal incidence, and the colour is that of its mirror reflection in daylight. They and ε are means over polarisations. The film is free-standing and has that mean ε, and the sunlight is AM1.5G. The sphere is far smaller than the wavelength, and a value for a range is a mean over photon energy. The dip is the lowest clear local minimum from 390 to 750 nm, and its place is only rough.", "The lowest plasmon is taken as the first energy at which ε₁ rises through zero with an ε₂ under 2, or under 5 if that zero is sharp. The strongest peak of energy loss can lie far higher. Over 8 eV ε₁ often grazes zero, so the plasmon can be many eV wide, and another zero could have counted. Its energy hasn't been tested against measurement."], "structure": {"cell": {"a": 7.867, "b": 4.622, "c": 8.299}, "sites": [["Ca", "2e", 0.25, 0, 0.3748], ["Au", "2e", 0.25, 0, 0.7342], ["In", "2a", 0, 0, 0], ["In", "2f", 0.25, 0.5, 0.0805], ["In", "4j", 0.0547, 0.5, 0.6754]], "relaxed_in": "r²SCAN", "starting_structure": "a calculated one from the Alexandria database"}, "values": {"unscreened_plasma_energy_of_free_electrons_eV": 4.93, "least_unscreened_plasma_energy_over_polarisations_eV": 4.51, "polarisation_of_plasmon_and_onset": "along a", "lowest_plasmon_eV": 11.0, "interband_onset_eV": null, "reflectance_percent": {"450 nm": 72, "550 nm": 72, "633 nm": 69, "650 nm": 69}, "permittivity_at_633_nm": {"ε1": -13, "ε2": 24}, "dip_in_reflectance": {"wavelength_nm": 620, "reflectance_percent": 69}, "interband_ε2": {"0.5 eV": 127, "0.75 eV": 84, "1 eV": 56, "1.25 eV": 38, "1.5 eV": 31, "2 eV": 24, "3 eV": 10, "5 eV": 3.0}, "plasmonic_quality_−ε1/ε2_at_633_nm": 0.56, "colour_CIELAB": {"L*": 88, "a*": -2, "b*": -1, "C*": 2}, "sunlight_absorbed_by_an_opaque_piece_percent": 25, "daylight_through_a_10_nm_film_percent": 17, "width_of_hyperbolic_range_eV": 0.0, "absorption_of_a_small_sphere_in_water_um2_per_um3": {"400 to 700 nm": 11, "700 to 1350 nm": 3.0}, "mean_interband_ε2_from_800_to_2500_nm": 63}, "ground_state": {"method": "r²SCAN", "program": "dft", "energy_above_hull_meV_per_atom": 94, "magnetic_order": "none"}, "notes_on_the_results": {"notes": ["The free electrons' plasma energy is 4.93 eV (5.1 along a, 5.1 along b and 4.5 along c). The plasmon is given for light polarised along a, where the crystal conducts best. With the transitions between bands, the lowest plasmon lies at 11.00 eV, where that polarisation's ε₁ rises through zero and ε₂, with the free electrons' part, is 0.51.", "For light polarised along a, the ε₂ of the transitions between bands is already over 1 at 0.3 eV, the lowest energy that is looked at, so no onset is given. A clear window, in which it stays under 1 just above the plasmon, is looked for only where the plasmon lies under 5 eV.", "At 633 nm, depending on the polarisation, it reflects 72% along a, 64% along b and 70% along c, a contrast of 7 points by the unrounded values.", "The absorption of a small sphere of it in water has no strong, clear peak between 0.5 and 5 eV, but rises to 162 μm² per μm³ by 5 eV. The sphere's plasmon needs ε₁ near −3.5 and a small ε₂.", "The remaining notes are on the crystal's structure and ground state.", "Another structure of this formula, one from Alexandria in space group P2_1/m, lies 74 meV per atom below the crystal."]}, "run_times": {"this_property": ["r²SCAN single point with independent-particle optics (12 atoms, 224 k-points, 112-point k-mesh for the optics, 178 bands, k·p interpolation between the k-points): 4.7 min on 4 vCPUs (Intel Xeon)."]}}